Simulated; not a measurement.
{"material": "amorphous SrTiO₃", "defect": "interstitial Ag", "method": "These results are calculated by density functional theory, in the hybrid HSE06 unless a key names another functional. The film is modelled by 6 periodic cells, with no surface, which were chosen from 8 for a low energy and a wide gap. First the learned potential PET-MAD-S 1.6 quenched them from the melt at about 60 K/ps, with springs to keep hot anions from pairing. r²SCAN then aged each by keeping whichever of over 100 local disturbances lowered it, and r²SCAN+rVV10 relaxed it to zero stress. Plain r²SCAN then relaxed its atoms once more. Each site is a random hollow of a cell. The film only relaxes about the defect, and isn't melted or annealed with it, so an impurity that was there during growth may be bonded otherwise. The search can move the defect by a bond or more, and to another place at each charge. Our plane-wave PAW DFT code relaxed each charge at fixed volume and spin, first in r²SCAN (500 eV) from distorted starts and from the neighbouring charges' structures, and then in HSE06 (450 eV) from the best of those, at Γ. Spin–orbit coupling and zero-point motion are left out. Charged cells have Kumagai and Oba's correction, and vertical levels that of Gake et al., both in our own code, with the film's dielectric constants from perturbation theory in r²SCAN, at Γ in one to three of its cells.", "known_error": "In our tests, mostly on vacancies, H and main-group guests in oxides and nitrides, a site's thermodynamic level in HSE06 moved by 0.05 eV in VASP at the same structures (root mean square), by 0.2 in a cell four times as large, and by 0.2 with 60% more starts, which moved a mean of six sites by 0.1. Most hardly moved, and a few by 1 eV or more. Those starts moved HSE06's vertical levels by 0.4 eV, and formation energies in both HSE06 and r²SCAN by 0.2, apart from two sites in Si₃N₄. Where we compared them, HSE06's gaps of such cells lay from about 1.5 eV under measured ones (SiO₂ and AlN) to about 1 over (Nb₂O₅), so whether a level near an edge is in a real film's gap isn't settled.", "check_against_measurements": "In HSE06, eleven vertical levels in amorphous oxides were 0.9 eV from measured absorption, photoemission and detrapping energies (root mean square), which misses our bar of 0.6, though an absorption also has the attraction that these leave out. The error in a change was 1.2 eV, against 2.1 for predicting none. HSE06's thermodynamic levels in two silicate glasses failed against redox potentials in melts: under 80% of pairs were in order, and changes were worse than predicting none. A melt compensates each charge and these cells don't, and the errors follow the defect's charge, by about 1 eV for each unit.", "definitions": "A level is the Fermi level at which two relaxed charges are equal in energy, whatever barrier lies between them. A vertical level keeps the atoms of its first charge, and has no attraction between electron and hole. Each method's edges are its own highest filled and lowest empty levels of the same cell with nothing added. They can be tail states, and they and the film's own traps can lie on the miscoordinated atoms that a fast quench leaves. U is the level at which a charge gains an electron less that at which it loses one. It is given only at sites where every carrier is on or beside the defect, and the spin on the Ag changes in both steps with no bond between anions made or broken, so its mean needn't be the difference of the mean levels. A carrier counts as spread if under about half of it lies in a sphere of 15 atoms' volume. So small a cell can't hold a shallow, hydrogen-like state. A state with no unpaired electron is spin-restricted. Each method has its own state of each charge, which is the lowest that it found, except that one with a spread carrier has to be 0.7 eV lower to count, and one with a carrier trapped elsewhere 0.5 eV. Charges that weren't tried can be lower, as the film itself can trap further carriers. A bond is any contact within 0.45 Å of the covalent radii's sum that no third atom bridges at over 80°. Formation energies have the Fermi level at the method's own valence edge, and exchange atoms with fcc Ag. They leave out what the glass itself gained, where undoing the defect shows a gain. If the Ag held all the change, its formal valence would be the charge. An atom's spin or share is that in its Voronoi cell.", "charges_tried": ["+3", "+2", "+1", "0", "−1"], "site": "6 of 6", "place_angstrom": [0.03, 2.16, 2.06], "the_host_cells_atoms_by_number_of_bonds_in_r2scan": {"O": {"3": 15, "4": 42, "5": 6}, "Sr": {"6": 11, "7": 8, "8": 1, "9": 1}, "Ti": {"4": 4, "5": 14, "6": 3}}, "structure_before_relaxing_made_from_the_r2scan_host": {"lattice_angstrom": [[11.464, -0.147, -0.447], [-0.154, 11.948, -0.421], [-0.447, -0.413, 11.428]], "positions_angstrom": {"O1": [4.31, 3.38, 9.36], "O2": [9.69, 2.87, 1.45], "O3": [8.08, 9.52, 4.26], "O4": [0.43, 6.87, 7.25], "O5": [6.58, 5.36, 3.87], "O6": [7.07, 0.87, 1.46], "O7": [7.52, 3.92, 6.36], "O8": [5.19, -0.93, 2.92], "O9": [7.19, 2.65, 3.82], "O10": [8.88, 6.12, 5.21], "O11": [7.05, 2.69, 9.05], "O12": [3.0, 1.27, 5.42], "O13": [4.78, 1.73, 2.46], "O14": [0.93, 8.01, 1.34], "O15": [8.18, -0.38, 10.66], "O16": [4.66, 0.26, 7.65], "O17": [10.14, 4.43, 7.77], "O18": [1.79, -0.39, 3.72], "O19": [7.83, 6.13, 10.12], "O20": [3.42, 10.36, 5.35], "O21": [0.75, 3.83, 2.87], "O22": [0.67, 9.39, 8.2], "O23": [5.13, 7.46, 9.71], "O24": [3.5, 4.39, 2.93], "O25": [7.54, 9.97, 1.96], "O26": [10.21, 2.98, 10.03], "O27": [7.76, 8.87, 10.9], "O28": [2.24, 0.09, 9.33], "O29": [3.18, 11.22, 0.6], "O30": [6.79, 10.86, 7.37], "O31": [3.06, 5.73, 0.04], "O32": [0.88, 8.82, 4.51], "O33": [1.3, 3.81, 8.76], "O34": [4.83, 3.07, 6.74], "O35": [3.97, 6.83, 6.81], "O36": [10.84, 1.75, 5.72], "O37": [5.46, 8.34, 3.36], "O38": [3.59, 8.27, 0.69], "O39": [1.95, 7.58, 9.74], "O40": [10.67, 0.25, 8.13], "O41": [9.93, 7.79, 8.66], "O42": [2.42, 6.94, 3.24], "O43": [9.62, 3.89, 3.94], "O44": [1.74, 13.85, 0.25], "O45": [2.19, 4.71, 5.31], "O46": [6.28, 3.77, 1.0], "O47": [10.16, 11.2, 3.99], "O48": [0.96, -0.41, 6.83], "O49": [0.28, 11.16, 10.4], "O50": [0.02, 6.1, 3.89], "O51": [5.96, 10.94, -0.27], "O52": [9.46, 11.41, 1.33], "O53": [9.42, 10.22, 6.47], "O54": [11.48, 5.94, 9.88], "O55": [5.78, 5.48, 8.02], "O56": [9.65, 5.66, 1.39], "O57": [6.95, 8.0, 7.32], "O58": [5.99, 10.86, 4.99], "O59": [8.29, 12.49, 5.51], "O60": [6.77, 7.04, 0.91], "O61": [4.46, 1.14, -0.2], "O62": [4.41, 9.28, 7.78], "O63": [10.13, 8.52, 2.48], "Sr64": [3.89, 3.49, 0.31], "Sr65": [10.22, 7.59, -0.14], "Sr66": [6.01, 0.56, 9.74], "Sr67": [2.36, 1.96, 3.14], "Sr68": [8.29, 5.99, 7.67], "Sr69": [3.59, 9.28, 10.15], "Sr70": [4.72, 6.38, 1.99], "Sr71": [8.01, 7.13, 2.96], "Sr72": [2.77, 2.01, 7.79], "Sr73": [3.09, 5.48, 8.91], "Sr74": [3.0, 9.61, 2.59], "Sr75": [2.31, 8.43, 6.42], "Sr76": [10.79, 1.31, -0.15], "Sr77": [4.66, 5.04, 5.36], "Sr78": [9.36, 1.48, 3.55], "Sr79": [5.55, 1.36, 5.23], "Sr80": [10.24, 8.23, 5.43], "Sr81": [8.5, 9.7, 8.68], "Sr82": [-0.11, 4.65, 6.13], "Sr83": [9.02, 2.29, 7.72], "Sr84": [8.36, 4.29, -0.25], "Ti85": [6.25, 9.88, 3.34], "Ti86": [-0.22, 4.34, 9.6], "Ti87": [1.97, 5.11, 3.6], "Ti88": [6.66, 7.31, 10.78], "Ti89": [2.22, 7.31, 0.08], "Ti90": [5.35, 7.49, 7.83], "Ti91": [0.61, 7.66, 3.21], "Ti92": [0.2, 7.6, 8.84], "Ti93": [10.5, 12.01, 5.73], "Ti94": [10.42, 4.31, 2.32], "Ti95": [2.57, 0.51, -0.16], "Ti96": [5.1, 0.06, 1.31], "Ti97": [4.94, 10.64, 6.63], "Ti98": [9.34, 10.14, 2.73], "Ti99": [2.25, -0.34, 5.41], "Ti100": [7.82, 10.8, 5.8], "Ti101": [5.7, 3.65, 8.21], "Ti102": [0.48, 11.2, 8.55], "Ti103": [7.86, 11.07, 0.25], "Ti104": [7.96, 4.55, 4.74], "Ti105": [6.44, 2.46, 2.19], "Ag106": [0.03, 2.16, 2.06]}}, "gap_in_hse06_ev": 4.64, "gap_in_r2scan_ev": 3.29, "levels": [{"charges": "+3/+2", "above_valence_edge_in_hse06_ev": 0.52, "below_conduction_edge_in_hse06_ev": 4.12, "above_valence_edge_in_r2scan_ev": 0.01}, {"charges": "+2/+1", "above_valence_edge_in_hse06_ev": 0.83, "below_conduction_edge_in_hse06_ev": 3.81, "above_valence_edge_in_r2scan_ev": 0.26}, {"charges": "+1/0", "above_valence_edge_in_hse06_ev": 4.25, "below_conduction_edge_in_hse06_ev": 0.39, "above_valence_edge_in_r2scan_ev": 3.48, "notes_on_hse06": ["Here the spin changes on the atoms beside the Ag, and hardly on the Ag itself."]}, {"charges": "0/−1", "above_valence_edge_in_hse06_ev": 3.76, "below_conduction_edge_in_hse06_ev": 0.88, "above_valence_edge_in_r2scan_ev": 2.94, "notes_on_hse06": ["Here the spin changes on the atoms beside the Ag, and hardly on the Ag itself."]}, {"charges": "+1/−1", "above_valence_edge_in_hse06_ev": 4.01, "below_conduction_edge_in_hse06_ev": 0.63, "above_valence_edge_in_r2scan_ev": 3.21}], "vertical_levels": [{"from_charge": "+3", "to_charge": "+2", "above_valence_edge_in_hse06_ev": 1.9, "below_conduction_edge_in_hse06_ev": 2.74}, {"from_charge": "+2", "to_charge": "+3", "above_valence_edge_in_hse06_ev": -0.73, "below_conduction_edge_in_hse06_ev": 5.37, "notes_on_hse06": ["Here it lies within the valence band."]}, {"from_charge": "+2", "to_charge": "+1", "above_valence_edge_in_hse06_ev": 2.28, "below_conduction_edge_in_hse06_ev": 2.36}, {"from_charge": "0", "to_charge": "+1", "above_valence_edge_in_hse06_ev": 2.61, "below_conduction_edge_in_hse06_ev": 2.03}, {"from_charge": "0", "to_charge": "−1", "above_valence_edge_in_hse06_ev": 5.0, "below_conduction_edge_in_hse06_ev": -0.36, "notes_on_hse06": ["Here it lies within the conduction band."]}, {"from_charge": "−1", "to_charge": "0", "above_valence_edge_in_hse06_ev": 2.54, "below_conduction_edge_in_hse06_ev": 2.1}], "u_by_charge_in_hse06_ev": {"+2": 0.3}, "states_in_hse06": [{"charge": "+3", "unpaired_electrons": 0, "carriers": "on or beside the defect", "lowest_of_the_charges_tried_at_fermi_levels": "below 0.52 eV", "formation_energy_in_r2scan_ev": -1.56, "correction_included_in_hse06_ev": 1.44, "bonds_of_the_added_Ag": "O at 1.97, O at 1.98, O at 2.00, O at 2.07 Å", "other_minima": [{"uncorrected_energy_over_this_in_hse06_ev": 0.19, "unpaired_electrons": 2, "carriers": "some trapped elsewhere in the film"}], "unpaired_electrons_tried_in_either_method": [0, 2], "starts": {"HSE06": 2, "r²SCAN": 34}, "largest_force_ev_per_angstrom": 0.027, "relaxed_positions_of_atoms_that_moved_over_0.15_angstrom": {"O1": [4.2, 3.35, 9.27], "O2": [9.91, 2.8, 1.46], "O3": [8.23, 9.62, 4.16], "O5": [6.46, 5.25, 3.74], "O6": [7.18, 1.02, 1.33], "O8": [5.48, -0.66, 2.86], "O9": [6.94, 2.78, 3.86], "O10": [8.75, 6.1, 5.11], "O12": [2.67, 1.02, 5.3], "O13": [4.7, 1.94, 2.56], "O18": [1.76, -0.61, 3.42], "O21": [0.93, 3.97, 2.87], "O24": [3.85, 4.44, 3.12], "O25": [8.06, 10.75, 2.0], "O29": [2.84, 11.2, 0.61], "O32": [1.04, 8.98, 4.53], "O36": [11.04, 1.8, 5.98], "O37": [5.81, 8.6, 3.05], "O42": [2.56, 6.99, 3.28], "O46": [6.03, 4.08, 1.17], "O47": [10.48, 11.34, 3.93], "O48": [0.95, -0.55, 6.9], "O49": [0.28, 11.13, 10.55], "O50": [0.21, 6.17, 3.97], "O52": [10.49, 10.97, 1.12], "O59": [8.51, 12.43, 5.49], "O63": [10.25, 8.46, 2.66], "Sr64": [3.83, 3.57, 0.1], "Sr70": [4.76, 6.54, 1.87], "Sr72": [2.65, 1.99, 7.65], "Sr74": [3.46, 9.62, 2.71], "Sr75": [2.27, 8.53, 6.58], "Sr76": [10.77, 1.38, -0.37], "Sr77": [4.7, 5.18, 5.55], "Sr78": [8.87, 1.48, 3.25], "Sr79": [5.28, 1.25, 5.09], "Sr84": [8.26, 4.22, -0.13], "Ti85": [6.59, 10.12, 3.25], "Ti87": [2.09, 5.2, 3.68], "Ti91": [0.76, 7.75, 3.27], "Ti95": [2.66, 0.63, -0.21], "Ti96": [5.5, 0.59, 1.47], "Ti98": [9.79, 10.22, 2.7], "Ti99": [2.0, -0.6, 5.3], "Ti103": [7.7, 11.01, 0.1], "Ti105": [5.67, 3.65, 2.82], "Ag106": [1.1, -0.87, 1.55]}}, {"charge": "+2", "unpaired_electrons": 1, "carriers": "on or beside the defect", "lowest_of_the_charges_tried_at_fermi_levels": "above 0.52 eV and below 0.83 eV", "formation_energy_in_r2scan_ev": -1.55, "correction_included_in_hse06_ev": 0.76, "bonds_of_the_added_Ag": "O at 2.10, O at 2.10, O at 2.21, O at 2.29 Å", "atoms_with_most_spin": [{"atom": "Ag106", "spin": 0.46}, {"atom": "O29", "spin": 0.18, "from_the_added_atom_angstrom": 2.1, "bonds": "Ti at 1.84, Ag at 2.10, Sr at 2.59, Sr at 2.66 Å"}, {"atom": "O18", "spin": 0.11, "from_the_added_atom_angstrom": 2.2, "bonds": "Ti at 1.81, Ag at 2.21, Sr at 2.53, Sr at 2.55 Å"}, {"atom": "O49", "spin": 0.11, "from_the_added_atom_angstrom": 2.3, "bonds": "Ti at 1.89, Ti at 2.07, Ag at 2.29, Sr at 2.51 Å"}], "unpaired_electrons_tried_in_either_method": [1], "starts": {"HSE06": 1, "r²SCAN": 21}, "largest_force_ev_per_angstrom": 0.031, "relaxed_positions_of_atoms_that_moved_over_0.15_angstrom": {"O2": [9.9, 2.82, 1.48], "O5": [6.45, 5.24, 3.76], "O6": [7.25, 0.87, 1.46], "O8": [5.36, -0.78, 2.84], "O9": [7.0, 2.8, 3.86], "O10": [8.73, 6.11, 5.13], "O12": [2.85, 1.16, 5.36], "O13": [4.78, 1.9, 2.58], "O18": [1.75, -0.53, 3.59], "O21": [0.94, 3.9, 2.85], "O24": [3.86, 4.39, 3.11], "O25": [7.84, 10.42, 2.0], "O29": [2.75, 11.13, 0.6], "O35": [3.9, 6.93, 6.91], "O36": [10.95, 1.81, 5.82], "O37": [5.63, 8.51, 3.2], "O46": [6.05, 4.06, 1.17], "O47": [10.24, 11.33, 3.9], "O50": [0.17, 6.05, 3.93], "O52": [10.15, 10.98, 1.13], "O61": [4.49, 1.06, -0.07], "O63": [10.2, 8.42, 2.66], "Sr64": [3.82, 3.52, 0.14], "Sr69": [3.64, 9.33, 10.29], "Sr70": [4.74, 6.53, 1.87], "Sr74": [3.28, 9.59, 2.7], "Sr75": [2.26, 8.55, 6.59], "Sr76": [10.78, 1.39, -0.32], "Sr77": [4.69, 5.18, 5.57], "Sr78": [8.97, 1.49, 3.32], "Sr79": [5.41, 1.31, 5.17], "Sr84": [8.3, 4.2, -0.12], "Ti85": [6.44, 10.01, 3.31], "Ti96": [5.53, 0.5, 1.51], "Ti98": [9.61, 10.16, 2.68], "Ti99": [2.13, -0.45, 5.36], "Ti103": [7.77, 10.99, 0.12], "Ti105": [5.7, 3.63, 2.81], "Ag106": [0.89, -0.97, 1.61]}}, {"charge": "+1", "unpaired_electrons": 0, "carriers": "on or beside the defect", "lowest_of_the_charges_tried_at_fermi_levels": "above 0.83 eV and below 4.01 eV", "formation_energy_in_r2scan_ev": -1.28, "correction_included_in_hse06_ev": 0.29, "bonds_of_the_added_Ag": "O at 2.36, O at 2.38, O at 2.44 Å", "unpaired_electrons_tried_in_either_method": [0, 2], "starts": {"HSE06": 1, "r²SCAN": 19}, "largest_force_ev_per_angstrom": 0.024, "relaxed_positions_of_atoms_that_moved_over_0.15_angstrom": {"O2": [9.88, 2.83, 1.43], "O5": [6.43, 5.21, 3.74], "O6": [7.21, 0.67, 1.61], "O8": [5.31, -0.82, 2.94], "O9": [7.01, 2.78, 3.83], "O10": [8.72, 6.11, 5.09], "O13": [4.79, 1.87, 2.55], "O18": [1.73, -0.52, 3.66], "O21": [0.92, 3.84, 2.84], "O24": [3.84, 4.37, 3.06], "O35": [3.88, 6.92, 6.89], "O42": [2.42, 6.86, 3.07], "O46": [6.08, 4.02, 1.15], "O52": [9.67, 11.2, 1.25], "O61": [4.59, 1.2, -0.15], "O63": [10.16, 8.46, 2.63], "Sr64": [3.84, 3.53, 0.12], "Sr67": [2.35, 1.82, 3.04], "Sr70": [4.7, 6.52, 1.87], "Sr74": [3.2, 9.64, 2.65], "Sr75": [2.25, 8.56, 6.57], "Sr76": [10.84, 1.36, -0.32], "Sr77": [4.67, 5.18, 5.53], "Sr78": [9.01, 1.46, 3.3], "Sr79": [5.43, 1.28, 5.12], "Sr84": [8.29, 4.21, -0.15], "Ti95": [2.72, 0.54, -0.15], "Ti96": [5.4, 0.34, 1.44], "Ti105": [5.7, 3.57, 2.78], "Ag106": [0.59, -1.25, 1.71]}}, {"charge": "0", "unpaired_electrons": 1, "carriers": "on or beside the defect", "formation_energy_in_r2scan_ev": 2.19, "bonds_of_the_added_Ag": "O at 2.36, O at 2.54, Ti at 2.90 Å", "atoms_with_most_spin": [{"atom": "Ti98", "spin": 0.62, "from_the_added_atom_angstrom": 2.9, "bonds": "O at 1.83, O at 1.92, O at 1.96, O at 1.96, O at 2.42, Ag at 2.90 Å"}, {"atom": "Ag106", "spin": 0.14}], "unpaired_electrons_tried_in_either_method": [1], "starts": {"HSE06": 1, "r²SCAN": 20}, "largest_force_ev_per_angstrom": 0.05, "relaxed_positions_of_atoms_that_moved_over_0.15_angstrom": {"O25": [7.67, 10.05, 1.99], "O42": [2.4, 6.91, 3.06], "O52": [9.52, 11.55, 1.2], "O63": [10.17, 8.38, 2.61], "Sr74": [3.19, 9.5, 2.72], "Ti98": [9.53, 10.19, 2.61], "Ag106": [0.57, -1.27, 1.82]}}, {"charge": "−1", "unpaired_electrons": 0, "carriers": "on or beside the defect", "lowest_of_the_charges_tried_at_fermi_levels": "above 4.01 eV", "formation_energy_in_r2scan_ev": 5.14, "correction_included_in_hse06_ev": -0.13, "bonds_of_the_added_Ag": "O at 2.42, Ti at 2.71, Sr at 3.28, Sr at 3.49 Å", "other_minima": [{"uncorrected_energy_over_this_in_hse06_ev": 0.16, "unpaired_electrons": 2, "carriers": "some trapped elsewhere in the film"}, {"uncorrected_energy_over_this_in_hse06_ev": 0.3, "unpaired_electrons": 0}], "unpaired_electrons_tried_in_either_method": [0, 2], "starts": {"HSE06": 3, "r²SCAN": 24}, "largest_force_ev_per_angstrom": 0.033, "relaxed_positions_of_atoms_that_moved_over_0.15_angstrom": {"O3": [7.88, 9.34, 4.51], "O14": [0.9, 7.62, 1.36], "O25": [7.77, 9.98, 2.06], "O52": [9.32, 11.73, 1.27], "O63": [10.16, 8.36, 2.64], "Sr74": [3.13, 9.58, 2.69], "Ti98": [9.73, 10.19, 2.42], "Ag106": [0.38, -1.44, 1.43]}}]}